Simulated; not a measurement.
{"formula": "Zr3FeZn2", "space_group": "Cmmm", "property": "orbital make-up of the electronic states", "method": {"name": "r²SCAN, with Löwdin's projections of the states", "program": "our DFT code", "known_error": "In our tests on 61 crystals, our DFT code and VASP agreed within 0.05 eV on a centre and 1 point on a share nine times in ten, but another choice of orbitals often changes a share by 10 to 60% of itself, and typically moves a centre by 0.1 eV, or by 0.3 for an early metal's d and 0.7 for a metal's p."}, "notes": ["Our DFT code projects the states on free atoms' orbitals, made orthogonal by Löwdin's method, and our own script averages over energy, so counts and shares are approximate.", "A shell's centre is the mean energy of the middle 80% of its filled states, over all its element's atoms, and its marks are the means around their 10% and 90% points. Its count includes its share of the bonds, so a formally empty shell has one too.", "In our tests against measurement (in arXiv:1505.05245 and arXiv:2007.11150), r²SCAN put the d states of Zn and Cd 1.6 to 3.2 eV too high.", "Energies are from the Fermi level, and states are counted down to −12 eV, or −17 for Zr 4d and Zn 3d. A shell may have gaps between its marks, so its centre is a mean and needn't be a level. Weight in a distant band can pull a mark far out, and the centre too.", "Densities of states are of both spins, and are converged to about 5%, except beside narrow peaks and in dips. Those at the Fermi level are averaged over about 0.1 eV, so beside a steep edge they take in its tail.", "The rest of the states lies in shells that aren't named, such as most elements' outer s, or in no orbital, as between the atoms. Most metals' empty p shells aren't projected on, so their neighbours' counts and shares take in part of that weight.", "The remaining notes are on the crystal's structure and ground state.", "r²SCAN puts the magnetic metals Cr, Fe and Co too low in energy beside many of their compounds, so one that has been made can seem unstable, most of all where that element is among its competing phases.", "r²SCAN can give a metal moments that are too large, or that the real one lacks, and can choose the wrong order."], "caution": "The crystal's structure or ground state is in some doubt; see the notes after the results.", "structure": {"cell": {"a": 4.664, "b": 13.963, "c": 6.589}, "sites": [["Zr", "4k", 0, 0, 0.244], ["Zr", "8n", 0, 0.3293, 0.2395], ["Fe", "4i", 0, 0.1618, 0], ["Zn", "2b", 0.5, 0, 0], ["Zn", "2c", 0.5, 0, 0.5], ["Zn", "4j", 0, 0.1639, 0.5]], "relaxed_in": "r²SCAN", "starting_structure": "a calculated one from the Alexandria database"}, "values": {"filled_shells": {"Zr 4d": {"electrons_per_atom": 3.4, "centre_eV": -1.86, "lower_mark_eV": -4.5, "upper_mark_eV": -0.4}, "Fe 3d": {"electrons_per_atom": 6.9, "centre_eV": -1.82, "lower_mark_eV": -3.0, "upper_mark_eV": -0.6}, "Zn 3d": {"electrons_per_atom": 9.9, "centre_eV": -7.26, "lower_mark_eV": -7.4, "upper_mark_eV": -7.1}}, "states_at_the_fermi_level_per_eV_per_atom": 0.56, "mean_states_per_eV_per_atom_in_ranges_from_the_fermi_level": {"−1.5 to 0 eV": 0.95, "−0.3 to 0 eV": 0.7, "0 to 0.3 eV": 0.52, "0 to 1.5 eV": 0.71}, "shares_at_the_fermi_level_percent": {"Zr 4d": 68, "Fe 3d": 11, "Zn 3d": 1, "the rest": 19}, "states_at_the_fermi_level_per_eV_per_atom_of_its_element": {"Zr 4d": 0.77, "Fe 3d": 0.38, "Zn 3d": 0.015}}, "ground_state": {"method": "r²SCAN", "program": "our DFT code", "energy_above_hull_meV_per_atom": 46, "magnetic_order": "ferrimagnetic"}, "notes_on_the_results": {"notes": ["Within 1.5 eV of the Fermi level the density of states, per eV and atom and averaged over about 0.1 eV, is highest (1.23) at −0.90 eV. It stays above half of that from −2.73 to −0.03 eV, which reaches beyond those 1.5 eV. Within 1.5 eV of the Fermi level it is lowest (0.51) at +0.25 eV.", "The remaining notes are on the crystal's structure and ground state.", "Another structure of this formula, one from Alexandria in space group P4/mmm, lies 14 meV per atom below the crystal."]}, "run_times": {"this_property": ["Our DFT code, r²SCAN single point with density of states (12 atoms, 384 k-points, 2,250-point k-mesh for the density of states, spin-polarised): 2.2 min on 16 vCPUs (AMD EPYC)."]}}